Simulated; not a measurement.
{"fragment": "SiF3", "formula": "SiF3", "covered_by": "F*, 16 in the cell, or 10.2 a nm²", "face": "IrSi(011)", "about": "Part of a network of reactions for the thermal atomic layer deposition of IrSi on itself. The slab was cut from the crystal at rev-vdW-DF2's lattice (a = 5.556, b = 3.295, c = 6.265 Å), and is 7.4 Å thick, with its lowest 50% of atoms held and Si outermost. In rev-vdW-DF2 it had the lowest surface energy, by only 1 to 3%, of 38 endings of 9 low-index faces that aren't polar, each in its smallest cell, at chemical potentials midway between those of the film's equilibria with its two neighbouring solids. In rev-vdW-DF2's tests of this slab with Cl, CO and an adatom, a finer k-mesh than the energies' moved an energy of adsorption by up to 0.03 eV (1.6%), and more held layers by 0.07 eV (4.1%), where the percentages are of those energies' mean size.", "method": "Plane-wave PAW DFT in our DFT code. rev-vdW-DF2 made the structures and vibrations, from starts that learned potentials proposed, and r²SCAN+rVV10, optB88-vdW and RPBE are single points on those structures. optB88-vdW is close kin to rev-vdW-DF2, so their agreement shows little. RPBE has no dispersion, so it binds large fragments too weakly, to the slab and to each other. A star marks what is adsorbed. Energies are electronic, with no zero-point energy unless they say so. PET-MAD ran with D3 dispersion. The slab is Ir48Si48, with its lowest 48 atoms held, in a cell of 1.57 nm² by 22.5 Å, with a dipole correction. Its k-mesh is 2×2 shifted for structures and 2×2 shifted for energies, which are extrapolated from a Gaussian smearing of 0.2 eV. Each energy had a search for lower electronic states. rev-vdW-DF2's also tested for a magnet, and the other methods have spin only where it found one. In a bond or a structure the slab's atoms are marked (s) and the layer's (l), and z is from the slab's highest atom under the layer alone. Atoms count as bonded within 1.22 times the sum of their covalent radii plus 0.1 Å, and hollows of different stacking aren't told apart. Wavenumbers are with the slab held still, so by the reduced mass the stretch of a bond to one of its atoms is too low, by up to about half where that atom is much the lighter. The layer is held still too, so the stretch of a heavy atom's bond to one of its light atoms can be several times too low. The layer's copies are spectators, and whatever the equation names is added to them. Every structure has that same count, which stay whole on the slab but are arranged anew, and its energy is taken against the layer alone, as its own search arranged it, which needn't be the lowest way. What is added can squeeze the spectators into the rest of a small cell, which can cost more than on a wide face at this coverage. Only a metal atom that is added, bare or in a complex, may bond to spectators, and not if one of its ligands is their like. Any other bond to one counts as another species, and so as another step. Whether such a layer would form, or last at a process's temperature, isn't tested here.", "the_layer_alone_in_rev-vdW-DF2": {"copies_by_their_bonds": {"F to 1 Si": 14, "F to 1 Ir and 1 Si": 2}, "it_rebuilds_the_face": "It moves atoms of the slab by up to about 1.5 Å."}, "known_errors": ["Against 9 binding energies of H, O and small molecules on Ru, Rh and Ir, derived from measurements, the mean absolute error was 0.33 eV (29% of the mean size) in rev-vdW-DF2, 0.49 (43%) in r²SCAN+rVV10, 0.33 (29%) in optB88-vdW and 0.29 (25%) in RPBE. In rev-vdW-DF2, all of them were too strong. RPBE's error is mostly that of NH₃ and two alkanes, which it binds too weakly or not at all. In rev-vdW-DF2, 7 differences between them of over 0.2 eV (0.61 on average) were 25% off, and 100% had the right sign. So rev-vdW-DF2 missed our pass mark (0.2 eV and 25%, with differences under 50% off and 85% right in sign). Trends between faces are barely tested. No measured case had a halogen, a precursor or a large ligand, or was on Mo or a compound.", "That check is of clean faces. Among spectators only two values were checked, water's binding among O on Ru and CO's barrier to burning among O on Rh (with 0.44 of a layer, against the measured 0.5), and the mean absolute error was 0.18 eV (20% of the mean size) in rev-vdW-DF2, 0.33 (37%) in r²SCAN+rVV10, 0.18 (21%) in optB88-vdW and 0.27 (30%) in RPBE. These are too few for a pass.", "A lower arrangement may exist. A fragment that is no step's reactant has seldom had such a start.", "Of 161 random states and tops on covered faces, a search twice as long from another seed found one lower by over 0.1 eV for 29 (18%), by 1.12 eV at most, and only a higher one for 25. It found one for 1 of the 2 that had none.", "In 14 random cases with no spin in the narrower cells, VASP's r²SCAN+rVV10 gave the saddles' heights over their two ends within 0.008 eV of this program's on average (1.0% of their mean size), and 0.04 eV at worst."], "search": "The learned potential PET-MAD relaxed 120 starts, and then 64 changes to the lowest. Some were set aside, as a spectator rose out of contact with the slab (35 starts); one of the slab's atoms left its site (29 starts); it broke up (5 starts); it bonded to a spectator (2 starts). Another learned potential relaxed the lowest again. DFT relaxed 4 of the proposed structures.", "reaction": "3 HF(g) + SiH4(g) → SiF3* + 3.5 H2(g)", "its_energy_eV": {"clean": {"rev-vdW-DF2": -5.07, "r²SCAN+rVV10": -5.56, "optB88-vdW": -5.23, "RPBE": -4.1}}, "in_rev-vdW-DF2": {"bonded": "Si to 1 Ir", "bonded_on_the_clean_face": "Si to 1 Ir", "bonds_to_the_slab_Å": {"Si2–Ir(s)": [2.39]}, "own_bonds_Å": {"F1–Si2": 1.6, "Si2–F3": 1.61, "Si2–F4": 1.58}, "bader_charge_e": 0.27, "bader_charges_e": {"F1": -0.84, "Si2": 2.77, "F3": -0.84, "F4": -0.82}, "work_function_eV": {"the_layer_alone": 6.99, "with_it": 7.08}, "wavenumbers_cm-1": "80 126 128 167 189 194 294 337 427 775 862 917", "to_the_nearest_spectators_Å": ["F3–F(l) 2.55", "F4–F(l) 2.55", "F1–F(l) 2.65"], "structure_Å": "F1 0.00 0.00 0.90; Si2 -1.16 -1.07 0.65; F3 -0.51 -2.52 0.91; F4 -2.13 -0.95 1.89; Ir(s) -1.95 -0.85 -1.60; F(l) 0.30 -4.82 0.15; F(l) -4.27 -1.90 0.86; F(l) 2.34 -1.23 0.83"}, "doubts": ["Some of these results are doubtful; see the notes after them."], "notes_on_the_results": {"doubts": ["SiF3*, with the layer, moves an atom of the slab by about 2.0 Å, so it doesn't simply lie on the face as that was cut.", "In rev-vdW-DF2 2 of 4 starts of SiF3* didn't stay as they were. The lowest of those moved an atom of the surface by 2.4 Å, 0.97 eV below the given state, which may be short-lived."]}, "run_times": ["a search for a fragment's layers with the learned potential PET-MAD (120 atoms): 2,787 s on 16 vCPUs (AMD EPYC).", "anneals by molecular dynamics, and relaxations with a learned potential, and not DFT (112 atoms): 114 s on one shared H100.", "relaxations with a learned potential, and not DFT, 2 runs (112 to 116 atoms): 1 to 2 s each on one shared H100.", "rev-vdW-DF2 relaxation of a slab in our DFT code, 9 runs (112 to 116 atoms): 131 to 320 s each on 16 vCPUs (AMD EPYC, Intel Xeon).", "rev-vdW-DF2 single point on a slab in our DFT code, with a search for lower electronic states, 5 runs (112 to 116 atoms): 24 to 1,258 s each on 16 vCPUs (AMD EPYC, Intel Xeon).", "a search for a fragment's poses with the learned potential PET-MAD (100 atoms): 528 s on 16 vCPUs (AMD EPYC).", "a search for a fragment's poses among spectators with the learned potential PET-MAD (116 atoms): 926 s on 16 vCPUs (AMD EPYC).", "r²SCAN+rVV10 single point on a slab in our DFT code, with a search for lower electronic states, 3 runs (112 to 116 atoms): 162 to 233 s each on 16 vCPUs (AMD EPYC, Intel Xeon).", "optB88-vdW single point on a slab in our DFT code, with a search for lower electronic states, 3 runs (112 to 116 atoms): 38 to 54 s each on 16 vCPUs (AMD EPYC).", "RPBE single point on a slab in our DFT code, with a search for lower electronic states, 3 runs (112 to 116 atoms): 31 to 36 s each on 16 vCPUs (AMD EPYC).", "rev-vdW-DF2 force constants of an adsorbate by finite differences in our DFT code (116 atoms): 486 s on 16 vCPUs (AMD EPYC)."]}